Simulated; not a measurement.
{"series": "Oxygen vacancies in amorphous In–Ga–Zn oxides with In:Zn = 1:2", "what_changes": "Ga's share of the cations, and the rate of cooling where the members' names differ in it", "about": "These values are gathered from the members' own records, and the series may have further members that aren't given here. A pair of members is compared in the methods that have both. The methods disagree on it if two put it in opposite orders, each by more than any stated margin, and it's otherwise too close to tell if one is within that margin. Signs are counted likewise. A percentage is null where the mean size is within the margin. Agreement between methods doesn't show that they're right.", "quantities": [{"quantity": "the share of sites that aren't at charge +2 with the Fermi level at the conduction edge, before any hop, in %", "methods_and_checks": ["Plane-wave PAW DFT, in periodic amorphous cells of about 72 metal atoms that a learned potential quenched and r²SCAN relaxed. r²SCAN found the structures, and the hybrids are single points there. DD-PBE0 has 1/ε∞ of exact exchange, and HISS is a double range-separated hybrid. \"HSE06, relaxed\" is no single point, but has each structure converged again in HSE06. At each charge DFT relaxed starting structures about the site, and for a full shell that stayed there a learned potential proposed more. The lowest form at the site was taken, which needn't be the lowest in the cell. Where hops were searched, it then settled, step by step, into any lower minimum that it reaches with its electrons kept, either over less than 0.2 eV or, if that minimum is no hop away, by a way no higher than its lowest hop. Values are for the settled form unless they say otherwise. A vacancy lies at that O site of the perfect film which is left over when all O are matched to those by the least movement, so it can move while trapped electrons stay on some of the same metals. An ionised one often settles at another site, and its main level then includes that move. Annealing, which wasn't done, would let an ionised one find lower sites and the glass close up further about it, and so raise its levels. A formation energy has the Fermi level at the conduction edge, counts O from ½O₂ and H from ½H₂ at rest, and has Kumagai and Oba's correction for a charge's images. A level (q/q′) is the Fermi level at which those charges tie. Levels are counted from the same method's conduction edge in the perfect cell, with its atoms at rest, so a negative one is in the gap and a positive one in the band. A site that traps nothing in r²SCAN counts as a donor in the hybrids too, in which no search was made. From each method's conduction edge, 29 levels lay on average 0.57 eV higher in r²SCAN than in the RPA with G₀W₀'s edge, and 0.40 higher in HSE06 (19 and 14% of G₀W₀'s gap). DD-PBE0's and HISS's differed from the RPA's by 2 and 5% of it (root mean squares), though their gaps are 17% wider. In a larger sample r²SCAN's offset from the RPA was about 60% greater in Ga₂O₃ than in In-rich films, and HSE06's 35% (from seven and eight levels), so both probably understate a fall in levels with Ga. Shallow forms may ionise in a larger cell, and are commonest in films with little Ga. We found no measured thermodynamic level or formation energy of this defect in an amorphous film, so those and their trends with composition are unchecked. In crystalline ZnO, each method makes the vacancy deep, with no stable +1 charge, as is observed. Its filled level's depth there was 32% (1.0 eV) less than its absorption peak's energy in HSE06, which misses our bar of 0.8 eV, and 9 to 11% less in DD-PBE0 and HISS. With no bar set, 53 neutral vacancies' filled levels in amorphous InGaZnO₄ were compared with the mean optical depths of states in two sorts of transistor, which were put down to vacancies only by comparison with DFT. On average HSE06's were 17 and 31% too shallow, DD-PBE0's 36 and 13% too deep, and HISS's within 15%. HSE06's gap of amorphous InGaZnO₄ is 21% under measured ones, and DD-PBE0's and HISS's are 8 to 9% over."], "members": [{"member": "In:Ga:Zn = 1:0:2, cooled at 10 K/ps", "note": "Of 28 sites.", "r²SCAN": 4.0, "HSE06": 14.0, "DD-PBE0": 54.0, "HISS": 50.0}, {"member": "In:Ga:Zn = 1:1:2, cooled at 30 K/ps", "note": "Of 32 sites.", "r²SCAN": 19.0, "HSE06": 53.0, "DD-PBE0": 97.0, "HISS": 84.0}, {"member": "In:Ga:Zn = 1:3:2, cooled at 10 K/ps", "note": "Of 32 sites.", "r²SCAN": 47.0, "HSE06": 78.0, "DD-PBE0": 97.0, "HISS": 88.0}], "agreement": {"margin": 13.0, "all methods": {"on_each_member's_sign": {"agree": 2, "disagree": 0, "too_close_to_tell": 1}, "on_each_pair's_order": {"agree": 2, "disagree": 0, "too_close_to_tell": 1}}, "HSE06 against r²SCAN": {"on_each_member's_sign": {"agree": 2, "disagree": 0, "too_close_to_tell": 1}, "on_each_pair's_order": {"agree": 3, "disagree": 0}, "mean_difference": 25.0, "mean_absolute_difference_as_percent_of_the_mean_size": 107.1, "mean_absolute_difference_in_changes_between_members_as_percent_of_their_mean_size": 55.8}, "DD-PBE0 against r²SCAN": {"on_each_member's_sign": {"agree": 2, "disagree": 0, "too_close_to_tell": 1}, "on_each_pair's_order": {"agree": 2, "disagree": 0, "too_close_to_tell": 1}, "mean_difference": 59.3, "mean_absolute_difference_as_percent_of_the_mean_size": 254.3, "mean_absolute_difference_in_changes_between_members_as_percent_of_their_mean_size": 65.1}, "HISS against r²SCAN": {"on_each_member's_sign": {"agree": 2, "disagree": 0, "too_close_to_tell": 1}, "on_each_pair's_order": {"agree": 2, "disagree": 0, "too_close_to_tell": 1}, "mean_difference": 50.7, "mean_absolute_difference_as_percent_of_the_mean_size": 217.1, "mean_absolute_difference_in_changes_between_members_as_percent_of_their_mean_size": 55.8}}}, {"quantity": "the mean over sites of the level (+2/0) from the conduction edge, in eV", "methods_and_checks": ["Plane-wave PAW DFT, in periodic amorphous cells of about 72 metal atoms that a learned potential quenched and r²SCAN relaxed. r²SCAN found the structures, and the hybrids are single points there. DD-PBE0 has 1/ε∞ of exact exchange, and HISS is a double range-separated hybrid. \"HSE06, relaxed\" is no single point, but has each structure converged again in HSE06. At each charge DFT relaxed starting structures about the site, and for a full shell that stayed there a learned potential proposed more. The lowest form at the site was taken, which needn't be the lowest in the cell. Where hops were searched, it then settled, step by step, into any lower minimum that it reaches with its electrons kept, either over less than 0.2 eV or, if that minimum is no hop away, by a way no higher than its lowest hop. Values are for the settled form unless they say otherwise. A vacancy lies at that O site of the perfect film which is left over when all O are matched to those by the least movement, so it can move while trapped electrons stay on some of the same metals. An ionised one often settles at another site, and its main level then includes that move. Annealing, which wasn't done, would let an ionised one find lower sites and the glass close up further about it, and so raise its levels. A formation energy has the Fermi level at the conduction edge, counts O from ½O₂ and H from ½H₂ at rest, and has Kumagai and Oba's correction for a charge's images. A level (q/q′) is the Fermi level at which those charges tie. Levels are counted from the same method's conduction edge in the perfect cell, with its atoms at rest, so a negative one is in the gap and a positive one in the band. A site that has no such form, as one that traps nothing, has no value. Two sites of a cell that give the same values, as where they lead to one form, count once. The methods share their sites, so they can agree on a difference that is only the sites' scatter, and the margin is only about one standard error of a difference. From each method's conduction edge, 29 levels lay on average 0.57 eV higher in r²SCAN than in the RPA with G₀W₀'s edge, and 0.40 higher in HSE06 (19 and 14% of G₀W₀'s gap). DD-PBE0's and HISS's differed from the RPA's by 2 and 5% of it (root mean squares), though their gaps are 17% wider. In a larger sample r²SCAN's offset from the RPA was about 60% greater in Ga₂O₃ than in In-rich films, and HSE06's 35% (from seven and eight levels), so both probably understate a fall in levels with Ga. Shallow forms may ionise in a larger cell, and are commonest in films with little Ga. We found no measured thermodynamic level or formation energy of this defect in an amorphous film, so those and their trends with composition are unchecked. In crystalline ZnO, each method makes the vacancy deep, with no stable +1 charge, as is observed. Its filled level's depth there was 32% (1.0 eV) less than its absorption peak's energy in HSE06, which misses our bar of 0.8 eV, and 9 to 11% less in DD-PBE0 and HISS. With no bar set, 53 neutral vacancies' filled levels in amorphous InGaZnO₄ were compared with the mean optical depths of states in two sorts of transistor, which were put down to vacancies only by comparison with DFT. On average HSE06's were 17 and 31% too shallow, DD-PBE0's 36 and 13% too deep, and HISS's within 15%. HSE06's gap of amorphous InGaZnO₄ is 21% under measured ones, and DD-PBE0's and HISS's are 8 to 9% over."], "members": [{"member": "In:Ga:Zn = 1:0:2, cooled at 10 K/ps", "note": "Over 23 of 28 sites, with a standard error of about 0.07. It leaves out the 2 at which r²SCAN traps nothing, and so is probably too deep for the film as a whole. At 8 of those 23 sites it rests on a form that is shallow in r²SCAN, with a filled level over the conduction edge or within 0.3 eV of it, and half or more of such forms ionised in a larger cell.", "r²SCAN": 0.52, "HSE06": 0.31, "DD-PBE0": 0.01, "HISS": 0.0, "HSE06, relaxed": 0.28}, {"member": "In:Ga:Zn = 1:1:2, cooled at 30 K/ps", "note": "Over 30 of 32 sites, with a standard error of about 0.05. At 1 of those 30 sites it rests on a form that is shallow in r²SCAN, with a filled level over the conduction edge or within 0.3 eV of it, and half or more of such forms ionised in a larger cell.", "r²SCAN": 0.21, "HSE06": -0.01, "DD-PBE0": -0.41, "HISS": -0.31, "HSE06, relaxed": -0.04}, {"member": "In:Ga:Zn = 1:3:2, cooled at 10 K/ps", "note": "Over 32 of 32 sites, with a standard error of about 0.07.", "r²SCAN": 0.01, "HSE06": -0.25, "DD-PBE0": -0.72, "HISS": -0.59, "HSE06, relaxed": -0.28}], "agreement": {"margin": 0.1, "all methods": {"on_each_member's_sign": {"agree": 0, "disagree": 1, "too_close_to_tell": 2}, "on_each_pair's_order": {"agree": 3, "disagree": 0}}, "HSE06 against r²SCAN": {"on_each_member's_sign": {"agree": 1, "disagree": 0, "too_close_to_tell": 2}, "on_each_pair's_order": {"agree": 3, "disagree": 0}, "mean_difference": -0.23, "mean_absolute_difference_as_percent_of_the_mean_size": 93.2, "mean_absolute_difference_in_changes_between_members_as_percent_of_their_mean_size": 9.8}, "DD-PBE0 against r²SCAN": {"on_each_member's_sign": {"agree": 0, "disagree": 1, "too_close_to_tell": 2}, "on_each_pair's_order": {"agree": 3, "disagree": 0}, "mean_difference": -0.62, "mean_absolute_difference_as_percent_of_the_mean_size": 251.4, "mean_absolute_difference_in_changes_between_members_as_percent_of_their_mean_size": 43.1}, "HISS against r²SCAN": {"on_each_member's_sign": {"agree": 0, "disagree": 1, "too_close_to_tell": 2}, "on_each_pair's_order": {"agree": 3, "disagree": 0}, "mean_difference": -0.547, "mean_absolute_difference_as_percent_of_the_mean_size": 221.6, "mean_absolute_difference_in_changes_between_members_as_percent_of_their_mean_size": 15.7}, "HSE06, relaxed against r²SCAN": {"on_each_member's_sign": {"agree": 1, "disagree": 0, "too_close_to_tell": 2}, "on_each_pair's_order": {"agree": 3, "disagree": 0}, "mean_difference": -0.26, "mean_absolute_difference_as_percent_of_the_mean_size": 105.4, "mean_absolute_difference_in_changes_between_members_as_percent_of_their_mean_size": 9.8}}}, {"quantity": "the mean over sites of the level (+2/0) from the conduction edge once each charge has made the most downhill of its lowest few hops, if any, in eV", "methods_and_checks": ["Plane-wave PAW DFT, in periodic amorphous cells of about 72 metal atoms that a learned potential quenched and r²SCAN relaxed. r²SCAN found the structures, and the hybrids are single points there. DD-PBE0 has 1/ε∞ of exact exchange, and HISS is a double range-separated hybrid. \"HSE06, relaxed\" is no single point, but has each structure converged again in HSE06. At each charge DFT relaxed starting structures about the site, and for a full shell that stayed there a learned potential proposed more. The lowest form at the site was taken, which needn't be the lowest in the cell. Where hops were searched, it then settled, step by step, into any lower minimum that it reaches with its electrons kept, either over less than 0.2 eV or, if that minimum is no hop away, by a way no higher than its lowest hop. Values are for the settled form unless they say otherwise. A vacancy lies at that O site of the perfect film which is left over when all O are matched to those by the least movement, so it can move while trapped electrons stay on some of the same metals. An ionised one often settles at another site, and its main level then includes that move. Annealing, which wasn't done, would let an ionised one find lower sites and the glass close up further about it, and so raise its levels. A formation energy has the Fermi level at the conduction edge, counts O from ½O₂ and H from ½H₂ at rest, and has Kumagai and Oba's correction for a charge's images. A level (q/q′) is the Fermi level at which those charges tie. Levels are counted from the same method's conduction edge in the perfect cell, with its atoms at rest, so a negative one is in the gap and a positive one in the band. A site that has no such form, as one that traps nothing, has no value. Two sites of a cell that give the same values, as where they lead to one form, count once. The methods share their sites, so they can agree on a difference that is only the sites' scatter, and the margin is only about one standard error of a difference. From each method's conduction edge, 29 levels lay on average 0.57 eV higher in r²SCAN than in the RPA with G₀W₀'s edge, and 0.40 higher in HSE06 (19 and 14% of G₀W₀'s gap). DD-PBE0's and HISS's differed from the RPA's by 2 and 5% of it (root mean squares), though their gaps are 17% wider. In a larger sample r²SCAN's offset from the RPA was about 60% greater in Ga₂O₃ than in In-rich films, and HSE06's 35% (from seven and eight levels), so both probably understate a fall in levels with Ga. Shallow forms may ionise in a larger cell, and are commonest in films with little Ga. We found no measured thermodynamic level or formation energy of this defect in an amorphous film, so those and their trends with composition are unchecked. In crystalline ZnO, each method makes the vacancy deep, with no stable +1 charge, as is observed. Its filled level's depth there was 32% (1.0 eV) less than its absorption peak's energy in HSE06, which misses our bar of 0.8 eV, and 9 to 11% less in DD-PBE0 and HISS. With no bar set, 53 neutral vacancies' filled levels in amorphous InGaZnO₄ were compared with the mean optical depths of states in two sorts of transistor, which were put down to vacancies only by comparison with DFT. On average HSE06's were 17 and 31% too shallow, DD-PBE0's 36 and 13% too deep, and HISS's within 15%. HSE06's gap of amorphous InGaZnO₄ is 21% under measured ones, and DD-PBE0's and HISS's are 8 to 9% over."], "members": [{"member": "In:Ga:Zn = 1:0:2, cooled at 10 K/ps", "note": "Over 26 of 28 sites, with a standard error of about 0.06. It leaves out the 2 at which r²SCAN traps nothing, and so is probably too deep for the film as a whole. At 8 of those 26 sites it rests on a form that is shallow in r²SCAN, with a filled level over the conduction edge or within 0.3 eV of it, and half or more of such forms ionised in a larger cell.", "r²SCAN": 0.69, "HSE06": 0.5, "DD-PBE0": 0.21, "HISS": 0.22}, {"member": "In:Ga:Zn = 1:1:2, cooled at 30 K/ps", "note": "Over 31 of 32 sites, with a standard error of about 0.06. At 1 of those 31 sites it rests on a form that is shallow in r²SCAN, with a filled level over the conduction edge or within 0.3 eV of it, and half or more of such forms ionised in a larger cell.", "r²SCAN": 0.29, "HSE06": 0.08, "DD-PBE0": -0.33, "HISS": -0.21, "HSE06, relaxed": 0.05}, {"member": "In:Ga:Zn = 1:3:2, cooled at 10 K/ps", "note": "Over 29 of 32 sites, with a standard error of about 0.07.", "r²SCAN": 0.12, "HSE06": -0.11, "DD-PBE0": -0.57, "HISS": -0.43, "HSE06, relaxed": -0.14}], "agreement": {"margin": 0.1, "all methods": {"on_each_member's_sign": {"agree": 1, "disagree": 2}, "on_each_pair's_order": {"agree": 3, "disagree": 0}}, "HSE06 against r²SCAN": {"on_each_member's_sign": {"agree": 1, "disagree": 1, "too_close_to_tell": 1}, "on_each_pair's_order": {"agree": 3, "disagree": 0}, "mean_difference": -0.21, "mean_absolute_difference_as_percent_of_the_mean_size": 57.3, "mean_absolute_difference_in_changes_between_members_as_percent_of_their_mean_size": 7.0}, "DD-PBE0 against r²SCAN": {"on_each_member's_sign": {"agree": 1, "disagree": 2}, "on_each_pair's_order": {"agree": 3, "disagree": 0}, "mean_difference": -0.597, "mean_absolute_difference_as_percent_of_the_mean_size": 162.7, "mean_absolute_difference_in_changes_between_members_as_percent_of_their_mean_size": 36.8}, "HISS against r²SCAN": {"on_each_member's_sign": {"agree": 1, "disagree": 2}, "on_each_pair's_order": {"agree": 3, "disagree": 0}, "mean_difference": -0.507, "mean_absolute_difference_as_percent_of_the_mean_size": 138.2, "mean_absolute_difference_in_changes_between_members_as_percent_of_their_mean_size": 14.0}, "HSE06, relaxed against r²SCAN": {"on_each_member's_sign": {"agree": 0, "disagree": 1, "too_close_to_tell": 1}, "on_each_pair's_order": {"agree": 1, "disagree": 0}, "mean_difference": -0.25, "mean_absolute_difference_as_percent_of_the_mean_size": 122.0, "mean_absolute_difference_in_changes_between_members_as_percent_of_their_mean_size": 11.8}}}, {"quantity": "the mean over sites of the level (+2/0) from the conduction edge with both charges at the chosen site, before any settling elsewhere, in eV", "methods_and_checks": ["Plane-wave PAW DFT, in periodic amorphous cells of about 72 metal atoms that a learned potential quenched and r²SCAN relaxed. r²SCAN found the structures, and the hybrids are single points there. DD-PBE0 has 1/ε∞ of exact exchange, and HISS is a double range-separated hybrid. \"HSE06, relaxed\" is no single point, but has each structure converged again in HSE06. At each charge DFT relaxed starting structures about the site, and for a full shell that stayed there a learned potential proposed more. The lowest form at the site was taken, which needn't be the lowest in the cell. Where hops were searched, it then settled, step by step, into any lower minimum that it reaches with its electrons kept, either over less than 0.2 eV or, if that minimum is no hop away, by a way no higher than its lowest hop. Values are for the settled form unless they say otherwise. A vacancy lies at that O site of the perfect film which is left over when all O are matched to those by the least movement, so it can move while trapped electrons stay on some of the same metals. An ionised one often settles at another site, and its main level then includes that move. Annealing, which wasn't done, would let an ionised one find lower sites and the glass close up further about it, and so raise its levels. A formation energy has the Fermi level at the conduction edge, counts O from ½O₂ and H from ½H₂ at rest, and has Kumagai and Oba's correction for a charge's images. A level (q/q′) is the Fermi level at which those charges tie. Levels are counted from the same method's conduction edge in the perfect cell, with its atoms at rest, so a negative one is in the gap and a positive one in the band. A site that has no such form, as one that traps nothing, has no value. Two sites of a cell that give the same values, as where they lead to one form, count once. The methods share their sites, so they can agree on a difference that is only the sites' scatter, and the margin is only about one standard error of a difference. From each method's conduction edge, 29 levels lay on average 0.57 eV higher in r²SCAN than in the RPA with G₀W₀'s edge, and 0.40 higher in HSE06 (19 and 14% of G₀W₀'s gap). DD-PBE0's and HISS's differed from the RPA's by 2 and 5% of it (root mean squares), though their gaps are 17% wider. In a larger sample r²SCAN's offset from the RPA was about 60% greater in Ga₂O₃ than in In-rich films, and HSE06's 35% (from seven and eight levels), so both probably understate a fall in levels with Ga. Shallow forms may ionise in a larger cell, and are commonest in films with little Ga. We found no measured thermodynamic level or formation energy of this defect in an amorphous film, so those and their trends with composition are unchecked. In crystalline ZnO, each method makes the vacancy deep, with no stable +1 charge, as is observed. Its filled level's depth there was 32% (1.0 eV) less than its absorption peak's energy in HSE06, which misses our bar of 0.8 eV, and 9 to 11% less in DD-PBE0 and HISS. With no bar set, 53 neutral vacancies' filled levels in amorphous InGaZnO₄ were compared with the mean optical depths of states in two sorts of transistor, which were put down to vacancies only by comparison with DFT. On average HSE06's were 17 and 31% too shallow, DD-PBE0's 36 and 13% too deep, and HISS's within 15%. HSE06's gap of amorphous InGaZnO₄ is 21% under measured ones, and DD-PBE0's and HISS's are 8 to 9% over."], "members": [{"member": "In:Ga:Zn = 1:0:2, cooled at 10 K/ps", "note": "Over 23 of 28 sites, with a standard error of about 0.09. It leaves out the 2 at which r²SCAN traps nothing, and so is probably too deep for the film as a whole. At 8 of those 23 sites it rests on a form that is shallow in r²SCAN, with a filled level over the conduction edge or within 0.3 eV of it, and half or more of such forms ionised in a larger cell.", "r²SCAN": 0.31, "HSE06": 0.1, "DD-PBE0": -0.2, "HISS": -0.21, "HSE06, relaxed": 0.07}, {"member": "In:Ga:Zn = 1:1:2, cooled at 30 K/ps", "note": "Over 29 of 32 sites, with a standard error of about 0.05. At 1 of those 29 sites it rests on a form that is shallow in r²SCAN, with a filled level over the conduction edge or within 0.3 eV of it, and half or more of such forms ionised in a larger cell.", "r²SCAN": 0.09, "HSE06": -0.12, "DD-PBE0": -0.53, "HISS": -0.42, "HSE06, relaxed": -0.15}, {"member": "In:Ga:Zn = 1:3:2, cooled at 10 K/ps", "note": "Over 29 of 32 sites, with a standard error of about 0.07.", "r²SCAN": -0.12, "HSE06": -0.39, "DD-PBE0": -0.86, "HISS": -0.74, "HSE06, relaxed": -0.42}], "agreement": {"margin": 0.13, "all methods": {"on_each_member's_sign": {"agree": 0, "disagree": 1, "too_close_to_tell": 2}, "on_each_pair's_order": {"agree": 3, "disagree": 0}}, "HSE06 against r²SCAN": {"on_each_member's_sign": {"agree": 0, "disagree": 0, "too_close_to_tell": 3}, "on_each_pair's_order": {"agree": 3, "disagree": 0}, "mean_difference": -0.23, "mean_absolute_difference_as_percent_of_the_mean_size": 132.7, "mean_absolute_difference_in_changes_between_members_as_percent_of_their_mean_size": 14.0}, "DD-PBE0 against r²SCAN": {"on_each_member's_sign": {"agree": 0, "disagree": 1, "too_close_to_tell": 2}, "on_each_pair's_order": {"agree": 3, "disagree": 0}, "mean_difference": -0.623, "mean_absolute_difference_as_percent_of_the_mean_size": 359.6, "mean_absolute_difference_in_changes_between_members_as_percent_of_their_mean_size": 53.5}, "HISS against r²SCAN": {"on_each_member's_sign": {"agree": 0, "disagree": 1, "too_close_to_tell": 2}, "on_each_pair's_order": {"agree": 3, "disagree": 0}, "mean_difference": -0.55, "mean_absolute_difference_as_percent_of_the_mean_size": 317.3, "mean_absolute_difference_in_changes_between_members_as_percent_of_their_mean_size": 25.6}, "HSE06, relaxed against r²SCAN": {"on_each_member's_sign": {"agree": 0, "disagree": 0, "too_close_to_tell": 3}, "on_each_pair's_order": {"agree": 3, "disagree": 0}, "mean_difference": -0.26, "mean_absolute_difference_as_percent_of_the_mean_size": 150.0, "mean_absolute_difference_in_changes_between_members_as_percent_of_their_mean_size": 14.0}}}, {"quantity": "the mean over sites of the formation energy at charge +2, in eV", "methods_and_checks": ["Plane-wave PAW DFT, in periodic amorphous cells of about 72 metal atoms that a learned potential quenched and r²SCAN relaxed. r²SCAN found the structures, and the hybrids are single points there. DD-PBE0 has 1/ε∞ of exact exchange, and HISS is a double range-separated hybrid. \"HSE06, relaxed\" is no single point, but has each structure converged again in HSE06. At each charge DFT relaxed starting structures about the site, and for a full shell that stayed there a learned potential proposed more. The lowest form at the site was taken, which needn't be the lowest in the cell. Where hops were searched, it then settled, step by step, into any lower minimum that it reaches with its electrons kept, either over less than 0.2 eV or, if that minimum is no hop away, by a way no higher than its lowest hop. Values are for the settled form unless they say otherwise. A vacancy lies at that O site of the perfect film which is left over when all O are matched to those by the least movement, so it can move while trapped electrons stay on some of the same metals. An ionised one often settles at another site, and its main level then includes that move. Annealing, which wasn't done, would let an ionised one find lower sites and the glass close up further about it, and so raise its levels. A formation energy has the Fermi level at the conduction edge, counts O from ½O₂ and H from ½H₂ at rest, and has Kumagai and Oba's correction for a charge's images. A level (q/q′) is the Fermi level at which those charges tie. Levels are counted from the same method's conduction edge in the perfect cell, with its atoms at rest, so a negative one is in the gap and a positive one in the band. A site that has no such form, as one that traps nothing, has no value. Two sites of a cell that give the same values, as where they lead to one form, count once. The methods share their sites, so they can agree on a difference that is only the sites' scatter, and the margin is only about one standard error of a difference. From each method's conduction edge, 29 levels lay on average 0.57 eV higher in r²SCAN than in the RPA with G₀W₀'s edge, and 0.40 higher in HSE06 (19 and 14% of G₀W₀'s gap). DD-PBE0's and HISS's differed from the RPA's by 2 and 5% of it (root mean squares), though their gaps are 17% wider. In a larger sample r²SCAN's offset from the RPA was about 60% greater in Ga₂O₃ than in In-rich films, and HSE06's 35% (from seven and eight levels), so both probably understate a fall in levels with Ga. Shallow forms may ionise in a larger cell, and are commonest in films with little Ga. We found no measured thermodynamic level or formation energy of this defect in an amorphous film, so those and their trends with composition are unchecked. In crystalline ZnO, each method makes the vacancy deep, with no stable +1 charge, as is observed. Its filled level's depth there was 32% (1.0 eV) less than its absorption peak's energy in HSE06, which misses our bar of 0.8 eV, and 9 to 11% less in DD-PBE0 and HISS. With no bar set, 53 neutral vacancies' filled levels in amorphous InGaZnO₄ were compared with the mean optical depths of states in two sorts of transistor, which were put down to vacancies only by comparison with DFT. On average HSE06's were 17 and 31% too shallow, DD-PBE0's 36 and 13% too deep, and HISS's within 15%. HSE06's gap of amorphous InGaZnO₄ is 21% under measured ones, and DD-PBE0's and HISS's are 8 to 9% over."], "members": [{"member": "In:Ga:Zn = 1:0:2, cooled at 10 K/ps", "note": "Over 27 of 28 sites, with a standard error of about 0.12.", "r²SCAN": 2.36, "HSE06": 2.56, "DD-PBE0": 3.17, "HISS": 3.61, "HSE06, relaxed": 2.61}, {"member": "In:Ga:Zn = 1:1:2, cooled at 30 K/ps", "note": "Over 31 of 32 sites, with a standard error of about 0.11.", "r²SCAN": 3.25, "HSE06": 3.52, "DD-PBE0": 4.4, "HISS": 4.58, "HSE06, relaxed": 3.58}, {"member": "In:Ga:Zn = 1:3:2, cooled at 10 K/ps", "note": "Over 32 of 32 sites, with a standard error of about 0.12.", "r²SCAN": 3.79, "HSE06": 4.13, "DD-PBE0": 5.16, "HISS": 5.25, "HSE06, relaxed": 4.19}], "agreement": {"margin": 0.17, "all methods": {"on_each_member's_sign": {"agree": 3, "disagree": 0}, "on_each_pair's_order": {"agree": 3, "disagree": 0}}, "HSE06 against r²SCAN": {"on_each_member's_sign": {"agree": 3, "disagree": 0}, "on_each_pair's_order": {"agree": 3, "disagree": 0}, "mean_difference": 0.27, "mean_absolute_difference_as_percent_of_the_mean_size": 8.6, "mean_absolute_difference_in_changes_between_members_as_percent_of_their_mean_size": 9.8}, "DD-PBE0 against r²SCAN": {"on_each_member's_sign": {"agree": 3, "disagree": 0}, "on_each_pair's_order": {"agree": 3, "disagree": 0}, "mean_difference": 1.11, "mean_absolute_difference_as_percent_of_the_mean_size": 35.4, "mean_absolute_difference_in_changes_between_members_as_percent_of_their_mean_size": 39.2}, "HISS against r²SCAN": {"on_each_member's_sign": {"agree": 3, "disagree": 0}, "on_each_pair's_order": {"agree": 3, "disagree": 0}, "mean_difference": 1.35, "mean_absolute_difference_as_percent_of_the_mean_size": 43.0, "mean_absolute_difference_in_changes_between_members_as_percent_of_their_mean_size": 14.7}, "HSE06, relaxed against r²SCAN": {"on_each_member's_sign": {"agree": 3, "disagree": 0}, "on_each_pair's_order": {"agree": 3, "disagree": 0}, "mean_difference": 0.327, "mean_absolute_difference_as_percent_of_the_mean_size": 10.4, "mean_absolute_difference_in_changes_between_members_as_percent_of_their_mean_size": 10.5}}}, {"quantity": "the mean over sites of the formation energy at charge 0, in eV", "methods_and_checks": ["Plane-wave PAW DFT, in periodic amorphous cells of about 72 metal atoms that a learned potential quenched and r²SCAN relaxed. r²SCAN found the structures, and the hybrids are single points there. DD-PBE0 has 1/ε∞ of exact exchange, and HISS is a double range-separated hybrid. \"HSE06, relaxed\" is no single point, but has each structure converged again in HSE06. At each charge DFT relaxed starting structures about the site, and for a full shell that stayed there a learned potential proposed more. The lowest form at the site was taken, which needn't be the lowest in the cell. Where hops were searched, it then settled, step by step, into any lower minimum that it reaches with its electrons kept, either over less than 0.2 eV or, if that minimum is no hop away, by a way no higher than its lowest hop. Values are for the settled form unless they say otherwise. A vacancy lies at that O site of the perfect film which is left over when all O are matched to those by the least movement, so it can move while trapped electrons stay on some of the same metals. An ionised one often settles at another site, and its main level then includes that move. Annealing, which wasn't done, would let an ionised one find lower sites and the glass close up further about it, and so raise its levels. A formation energy has the Fermi level at the conduction edge, counts O from ½O₂ and H from ½H₂ at rest, and has Kumagai and Oba's correction for a charge's images. A level (q/q′) is the Fermi level at which those charges tie. Levels are counted from the same method's conduction edge in the perfect cell, with its atoms at rest, so a negative one is in the gap and a positive one in the band. A site that has no such form, as one that traps nothing, has no value. Two sites of a cell that give the same values, as where they lead to one form, count once. The methods share their sites, so they can agree on a difference that is only the sites' scatter, and the margin is only about one standard error of a difference. From each method's conduction edge, 29 levels lay on average 0.57 eV higher in r²SCAN than in the RPA with G₀W₀'s edge, and 0.40 higher in HSE06 (19 and 14% of G₀W₀'s gap). DD-PBE0's and HISS's differed from the RPA's by 2 and 5% of it (root mean squares), though their gaps are 17% wider. In a larger sample r²SCAN's offset from the RPA was about 60% greater in Ga₂O₃ than in In-rich films, and HSE06's 35% (from seven and eight levels), so both probably understate a fall in levels with Ga. Shallow forms may ionise in a larger cell, and are commonest in films with little Ga. We found no measured thermodynamic level or formation energy of this defect in an amorphous film, so those and their trends with composition are unchecked. In crystalline ZnO, each method makes the vacancy deep, with no stable +1 charge, as is observed. Its filled level's depth there was 32% (1.0 eV) less than its absorption peak's energy in HSE06, which misses our bar of 0.8 eV, and 9 to 11% less in DD-PBE0 and HISS. With no bar set, 53 neutral vacancies' filled levels in amorphous InGaZnO₄ were compared with the mean optical depths of states in two sorts of transistor, which were put down to vacancies only by comparison with DFT. On average HSE06's were 17 and 31% too shallow, DD-PBE0's 36 and 13% too deep, and HISS's within 15%. HSE06's gap of amorphous InGaZnO₄ is 21% under measured ones, and DD-PBE0's and HISS's are 8 to 9% over."], "members": [{"member": "In:Ga:Zn = 1:0:2, cooled at 10 K/ps", "note": "Over 24 of 28 sites, with a standard error of about 0.07. At 8 of those 24 sites it rests on a form that is shallow in r²SCAN, with a filled level over the conduction edge or within 0.3 eV of it, and half or more of such forms ionised in a larger cell.", "r²SCAN": 3.37, "HSE06": 3.15, "DD-PBE0": 3.17, "HISS": 3.58, "HSE06, relaxed": 3.14}, {"member": "In:Ga:Zn = 1:1:2, cooled at 30 K/ps", "note": "Over 31 of 32 sites, with a standard error of about 0.07. At 1 of those 31 sites it rests on a form that is shallow in r²SCAN, with a filled level over the conduction edge or within 0.3 eV of it, and half or more of such forms ionised in a larger cell.", "r²SCAN": 3.64, "HSE06": 3.48, "DD-PBE0": 3.56, "HISS": 3.95, "HSE06, relaxed": 3.48}, {"member": "In:Ga:Zn = 1:3:2, cooled at 10 K/ps", "note": "Over 32 of 32 sites, with a standard error of about 0.07.", "r²SCAN": 3.81, "HSE06": 3.63, "DD-PBE0": 3.72, "HISS": 4.07, "HSE06, relaxed": 3.63}], "agreement": {"margin": 0.1, "all methods": {"on_each_member's_sign": {"agree": 3, "disagree": 0}, "on_each_pair's_order": {"agree": 3, "disagree": 0}}, "HSE06 against r²SCAN": {"on_each_member's_sign": {"agree": 3, "disagree": 0}, "on_each_pair's_order": {"agree": 3, "disagree": 0}, "mean_difference": -0.187, "mean_absolute_difference_as_percent_of_the_mean_size": 5.2, "mean_absolute_difference_in_changes_between_members_as_percent_of_their_mean_size": 13.6}, "DD-PBE0 against r²SCAN": {"on_each_member's_sign": {"agree": 3, "disagree": 0}, "on_each_pair's_order": {"agree": 3, "disagree": 0}, "mean_difference": -0.123, "mean_absolute_difference_as_percent_of_the_mean_size": 3.4, "mean_absolute_difference_in_changes_between_members_as_percent_of_their_mean_size": 27.3}, "HISS against r²SCAN": {"on_each_member's_sign": {"agree": 3, "disagree": 0}, "on_each_pair's_order": {"agree": 3, "disagree": 0}, "mean_difference": 0.26, "mean_absolute_difference_as_percent_of_the_mean_size": 7.2, "mean_absolute_difference_in_changes_between_members_as_percent_of_their_mean_size": 22.7}, "HSE06, relaxed against r²SCAN": {"on_each_member's_sign": {"agree": 3, "disagree": 0}, "on_each_pair's_order": {"agree": 3, "disagree": 0}, "mean_difference": -0.19, "mean_absolute_difference_as_percent_of_the_mean_size": 5.3, "mean_absolute_difference_in_changes_between_members_as_percent_of_their_mean_size": 15.9}}}, {"quantity": "the mean over sites of the trapped electrons' Kohn–Sham level, where it's the highest filled one, at charge 0, from the conduction edge, in eV", "methods_and_checks": ["Plane-wave PAW DFT, in periodic amorphous cells of about 72 metal atoms that a learned potential quenched and r²SCAN relaxed. r²SCAN found the structures, and the hybrids are single points there. DD-PBE0 has 1/ε∞ of exact exchange, and HISS is a double range-separated hybrid. \"HSE06, relaxed\" is no single point, but has each structure converged again in HSE06. At each charge DFT relaxed starting structures about the site, and for a full shell that stayed there a learned potential proposed more. The lowest form at the site was taken, which needn't be the lowest in the cell. Where hops were searched, it then settled, step by step, into any lower minimum that it reaches with its electrons kept, either over less than 0.2 eV or, if that minimum is no hop away, by a way no higher than its lowest hop. Values are for the settled form unless they say otherwise. A vacancy lies at that O site of the perfect film which is left over when all O are matched to those by the least movement, so it can move while trapped electrons stay on some of the same metals. An ionised one often settles at another site, and its main level then includes that move. Annealing, which wasn't done, would let an ionised one find lower sites and the glass close up further about it, and so raise its levels. A formation energy has the Fermi level at the conduction edge, counts O from ½O₂ and H from ½H₂ at rest, and has Kumagai and Oba's correction for a charge's images. A level (q/q′) is the Fermi level at which those charges tie. Levels are counted from the same method's conduction edge in the perfect cell, with its atoms at rest, so a negative one is in the gap and a positive one in the band. A site that has no such form, as one that traps nothing, has no value. Two sites of a cell that give the same values, as where they lead to one form, count once. The methods share their sites, so they can agree on a difference that is only the sites' scatter, and the margin is only about one standard error of a difference. From each method's conduction edge, 29 levels lay on average 0.57 eV higher in r²SCAN than in the RPA with G₀W₀'s edge, and 0.40 higher in HSE06 (19 and 14% of G₀W₀'s gap). DD-PBE0's and HISS's differed from the RPA's by 2 and 5% of it (root mean squares), though their gaps are 17% wider. In a larger sample r²SCAN's offset from the RPA was about 60% greater in Ga₂O₃ than in In-rich films, and HSE06's 35% (from seven and eight levels), so both probably understate a fall in levels with Ga. Shallow forms may ionise in a larger cell, and are commonest in films with little Ga. We found no measured thermodynamic level or formation energy of this defect in an amorphous film, so those and their trends with composition are unchecked. In crystalline ZnO, each method makes the vacancy deep, with no stable +1 charge, as is observed. Its filled level's depth there was 32% (1.0 eV) less than its absorption peak's energy in HSE06, which misses our bar of 0.8 eV, and 9 to 11% less in DD-PBE0 and HISS. With no bar set, 53 neutral vacancies' filled levels in amorphous InGaZnO₄ were compared with the mean optical depths of states in two sorts of transistor, which were put down to vacancies only by comparison with DFT. On average HSE06's were 17 and 31% too shallow, DD-PBE0's 36 and 13% too deep, and HISS's within 15%. HSE06's gap of amorphous InGaZnO₄ is 21% under measured ones, and DD-PBE0's and HISS's are 8 to 9% over."], "members": [{"member": "In:Ga:Zn = 1:0:2, cooled at 10 K/ps", "note": "Over 23 of 28 sites, with a standard error of about 0.07. It leaves out any site whose level is buried in the valence band in one of these methods, and so may be too shallow. At 8 of those 23 sites it rests on a form that is shallow in r²SCAN, with a filled level over the conduction edge or within 0.3 eV of it, and half or more of such forms ionised in a larger cell.", "r²SCAN": -0.39, "HSE06": -0.97, "DD-PBE0": -1.61, "HISS": -1.47, "HSE06, relaxed": -1.05}, {"member": "In:Ga:Zn = 1:1:2, cooled at 30 K/ps", "note": "Over 30 of 32 sites, with a standard error of about 0.06. It leaves out any site whose level is buried in the valence band in one of these methods, and so may be too shallow. At 1 of those 30 sites it rests on a form that is shallow in r²SCAN, with a filled level over the conduction edge or within 0.3 eV of it, and half or more of such forms ionised in a larger cell.", "r²SCAN": -0.83, "HSE06": -1.49, "DD-PBE0": -2.38, "HISS": -2.04, "HSE06, relaxed": -1.53}, {"member": "In:Ga:Zn = 1:3:2, cooled at 10 K/ps", "note": "Over 29 of 32 sites, with a standard error of about 0.05. It leaves out any site whose level is buried in the valence band in one of these methods, and so may be too shallow.", "r²SCAN": -1.17, "HSE06": -1.87, "DD-PBE0": -2.88, "HISS": -2.47, "HSE06, relaxed": -1.9}], "agreement": {"margin": 0.1, "all methods": {"on_each_member's_sign": {"agree": 3, "disagree": 0}, "on_each_pair's_order": {"agree": 3, "disagree": 0}}, "HSE06 against r²SCAN": {"on_each_member's_sign": {"agree": 3, "disagree": 0}, "on_each_pair's_order": {"agree": 3, "disagree": 0}, "mean_difference": -0.647, "mean_absolute_difference_as_percent_of_the_mean_size": 81.2, "mean_absolute_difference_in_changes_between_members_as_percent_of_their_mean_size": 15.4}, "DD-PBE0 against r²SCAN": {"on_each_member's_sign": {"agree": 3, "disagree": 0}, "on_each_pair's_order": {"agree": 3, "disagree": 0}, "mean_difference": -1.49, "mean_absolute_difference_as_percent_of_the_mean_size": 187.4, "mean_absolute_difference_in_changes_between_members_as_percent_of_their_mean_size": 62.8}, "HISS against r²SCAN": {"on_each_member's_sign": {"agree": 3, "disagree": 0}, "on_each_pair's_order": {"agree": 3, "disagree": 0}, "mean_difference": -1.2, "mean_absolute_difference_as_percent_of_the_mean_size": 150.2, "mean_absolute_difference_in_changes_between_members_as_percent_of_their_mean_size": 28.2}, "HSE06, relaxed against r²SCAN": {"on_each_member's_sign": {"agree": 3, "disagree": 0}, "on_each_pair's_order": {"agree": 3, "disagree": 0}, "mean_difference": -0.697, "mean_absolute_difference_as_percent_of_the_mean_size": 87.4, "mean_absolute_difference_in_changes_between_members_as_percent_of_their_mean_size": 9.0}}}, {"quantity": "the mean over sites of the barrier of the lowest hop found at charge +2 (the vacancy moves), in eV", "methods_and_checks": ["Plane-wave PAW DFT, in periodic amorphous cells of about 72 metal atoms that a learned potential quenched and r²SCAN relaxed. r²SCAN found the structures, and the hybrids are single points there. DD-PBE0 has 1/ε∞ of exact exchange, and HISS is a double range-separated hybrid. \"HSE06, relaxed\" is no single point, but has each structure converged again in HSE06. At each charge DFT relaxed starting structures about the site, and for a full shell that stayed there a learned potential proposed more. The lowest form at the site was taken, which needn't be the lowest in the cell. Where hops were searched, it then settled, step by step, into any lower minimum that it reaches with its electrons kept, either over less than 0.2 eV or, if that minimum is no hop away, by a way no higher than its lowest hop. Values are for the settled form unless they say otherwise. A vacancy lies at that O site of the perfect film which is left over when all O are matched to those by the least movement, so it can move while trapped electrons stay on some of the same metals. An ionised one often settles at another site, and its main level then includes that move. Annealing, which wasn't done, would let an ionised one find lower sites and the glass close up further about it, and so raise its levels. A hop moves an O or H by over 1.5 Å to another site, or changes what an H is bonded to. It keeps any trapped electrons at every minimum and saddle on its way, and in r²SCAN has a barrier back of at least 0.15 eV. Its barrier is r²SCAN's highest saddle over the start, with no zero-point energy or correction for images. Where it has several, those within 0.1 eV of that one were tested too, and some lower ones, as where its prefactor is large. Its rate adds the waiting time over any of them that lengthens the wait by a quarter or more in some method. An untested one may still be the slowest. A rate is along that one way, and counts no time in any minimum but the start. A hop's end may fall further. A single hop may be undone, so these aren't the activation energies of diffusion. A hop is a site's lowest of its sort in r²SCAN, even where the defect would sooner ionise. A site has no value where none of that sort was converged, and may have none where its search suggests a lower one, so those that have one needn't be typical. Nor has it one in a method in which the hop is shallow, with a filled level at its start or a counted saddle over the conduction edge or within 0.3 eV of it. Two sites of a cell that give the same values, as where they lead to one form, count once. The methods share their sites, so they can agree on a difference that is only the sites' scatter, and the margin is only about one standard error of a difference. Against the RPA at the same structures, 36 barriers of defects with H were on average 12% lower in r²SCAN, and 7 to 8% in HSE06 and DD-PBE0, while HISS's scattered by 12%. For 24 of bare vacancies, the root mean square difference was 5% in HSE06 and DD-PBE0, 10% in r²SCAN and 14% in HISS. Converged again in cells eight times as large, in r²SCAN at the lower cutoff, 61 barriers moved by 0.10 eV (root mean square; 12% of their mean), and most where the defect rearranges the film widely. Nine more had saddles whose filled level lay over r²SCAN's conduction edge or within 0.3 eV of it, and at least four of those ionised. Even with their electrons kept at the defect, the nine fell by 25% on average (17% in HSE06 at those structures), and two by over 75%. We found no measured barrier or rate that is known to be this defect's, so these values are unchecked. Models of films' anneals and transistors' drift that were built on like calculations have missed their tests against measurements."], "members": [{"member": "In:Ga:Zn = 1:0:2, cooled at 10 K/ps", "note": "Over 26 of 28 sites, with a standard error of about 0.05.", "r²SCAN": 0.5, "HSE06": 0.51, "DD-PBE0": 0.51, "HISS": 0.53, "HSE06, relaxed": 0.51}, {"member": "In:Ga:Zn = 1:1:2, cooled at 30 K/ps", "note": "Over 30 of 32 sites, with a standard error of about 0.06.", "r²SCAN": 0.64, "HSE06": 0.66, "DD-PBE0": 0.68, "HISS": 0.73, "HSE06, relaxed": 0.66}, {"member": "In:Ga:Zn = 1:3:2, cooled at 10 K/ps", "note": "Over 31 of 32 sites, with a standard error of about 0.05.", "r²SCAN": 0.59, "HSE06": 0.61, "DD-PBE0": 0.63, "HISS": 0.67, "HSE06, relaxed": 0.61}], "agreement": {"margin": 0.08, "all methods": {"on_each_member's_sign": {"agree": 3, "disagree": 0}, "on_each_pair's_order": {"agree": 2, "disagree": 0, "too_close_to_tell": 1}}, "HSE06 against r²SCAN": {"on_each_member's_sign": {"agree": 3, "disagree": 0}, "on_each_pair's_order": {"agree": 2, "disagree": 0, "too_close_to_tell": 1}, "mean_difference": 0.0167, "mean_absolute_difference_as_percent_of_the_mean_size": 2.9, "mean_absolute_difference_in_changes_between_members_as_percent_of_their_mean_size": 7.1}, "DD-PBE0 against r²SCAN": {"on_each_member's_sign": {"agree": 3, "disagree": 0}, "on_each_pair's_order": {"agree": 2, "disagree": 0, "too_close_to_tell": 1}, "mean_difference": 0.03, "mean_absolute_difference_as_percent_of_the_mean_size": 5.2, "mean_absolute_difference_in_changes_between_members_as_percent_of_their_mean_size": 21.4}, "HISS against r²SCAN": {"on_each_member's_sign": {"agree": 3, "disagree": 0}, "on_each_pair's_order": {"agree": 2, "disagree": 0, "too_close_to_tell": 1}, "mean_difference": 0.0667, "mean_absolute_difference_as_percent_of_the_mean_size": 11.6, "mean_absolute_difference_in_changes_between_members_as_percent_of_their_mean_size": 42.9}, "HSE06, relaxed against r²SCAN": {"on_each_member's_sign": {"agree": 3, "disagree": 0}, "on_each_pair's_order": {"agree": 2, "disagree": 0, "too_close_to_tell": 1}, "mean_difference": 0.0167, "mean_absolute_difference_as_percent_of_the_mean_size": 2.9, "mean_absolute_difference_in_changes_between_members_as_percent_of_their_mean_size": 7.1}}}, {"quantity": "the mean over sites of log10 of the rate per second of the lowest hop found at charge +2 (the vacancy moves), at 400 °C", "methods_and_checks": ["Plane-wave PAW DFT, in periodic amorphous cells of about 72 metal atoms that a learned potential quenched and r²SCAN relaxed. r²SCAN found the structures, and the hybrids are single points there. DD-PBE0 has 1/ε∞ of exact exchange, and HISS is a double range-separated hybrid. \"HSE06, relaxed\" is no single point, but has each structure converged again in HSE06. At each charge DFT relaxed starting structures about the site, and for a full shell that stayed there a learned potential proposed more. The lowest form at the site was taken, which needn't be the lowest in the cell. Where hops were searched, it then settled, step by step, into any lower minimum that it reaches with its electrons kept, either over less than 0.2 eV or, if that minimum is no hop away, by a way no higher than its lowest hop. Values are for the settled form unless they say otherwise. A vacancy lies at that O site of the perfect film which is left over when all O are matched to those by the least movement, so it can move while trapped electrons stay on some of the same metals. An ionised one often settles at another site, and its main level then includes that move. Annealing, which wasn't done, would let an ionised one find lower sites and the glass close up further about it, and so raise its levels. A hop moves an O or H by over 1.5 Å to another site, or changes what an H is bonded to. It keeps any trapped electrons at every minimum and saddle on its way, and in r²SCAN has a barrier back of at least 0.15 eV. Its barrier is r²SCAN's highest saddle over the start, with no zero-point energy or correction for images. Where it has several, those within 0.1 eV of that one were tested too, and some lower ones, as where its prefactor is large. Its rate adds the waiting time over any of them that lengthens the wait by a quarter or more in some method. An untested one may still be the slowest. A rate is along that one way, and counts no time in any minimum but the start. A hop's end may fall further. A single hop may be undone, so these aren't the activation energies of diffusion. A hop is a site's lowest of its sort in r²SCAN, even where the defect would sooner ionise. A site has no value where none of that sort was converged, and may have none where its search suggests a lower one, so those that have one needn't be typical. Nor has it one in a method in which the hop is shallow, with a filled level at its start or a counted saddle over the conduction edge or within 0.3 eV of it. Rates are from harmonic transition-state theory with quantum modes and no thermal expansion, times Skodje and Truhlar's tunnelling factor for a parabolic barrier. A prefactor is one saddle's rate divided by exp(−barrier/kT), so it includes the zero-point energy, which the barrier leaves out. Every method's rate has r²SCAN's prefactor, in which any other mode within 15 cm⁻¹ of zero counts as 15. Two sites of a cell that give the same values, as where they lead to one form, count once. The methods share their sites, so they can agree on a difference that is only the sites' scatter, and the margin is only about one standard error of a difference. Against the RPA at the same structures, 36 barriers of defects with H were on average 12% lower in r²SCAN, and 7 to 8% in HSE06 and DD-PBE0, while HISS's scattered by 12%. For 24 of bare vacancies, the root mean square difference was 5% in HSE06 and DD-PBE0, 10% in r²SCAN and 14% in HISS. Converged again in cells eight times as large, in r²SCAN at the lower cutoff, 61 barriers moved by 0.10 eV (root mean square; 12% of their mean), and most where the defect rearranges the film widely. Nine more had saddles whose filled level lay over r²SCAN's conduction edge or within 0.3 eV of it, and at least four of those ionised. Even with their electrons kept at the defect, the nine fell by 25% on average (17% in HSE06 at those structures), and two by over 75%. We found no measured barrier or rate that is known to be this defect's, so these values are unchecked. Models of films' anneals and transistors' drift that were built on like calculations have missed their tests against measurements."], "members": [{"member": "In:Ga:Zn = 1:0:2, cooled at 10 K/ps", "note": "Over 26 of 28 sites, with a standard error of about 0.34. At 1 of the 28 sites the hop is too fast for the theory in some method, and the mean takes its formula's rate all the same, up to kT/h.", "r²SCAN": 9.2, "HSE06": 9.2, "DD-PBE0": 9.2, "HISS": 9.0, "HSE06, relaxed": 9.2}, {"member": "In:Ga:Zn = 1:1:2, cooled at 30 K/ps", "note": "Over 30 of 32 sites, with a standard error of about 0.35. At 1 of the 32 sites the hop is too fast for the theory in some method, and the mean takes its formula's rate all the same, up to kT/h.", "r²SCAN": 8.3, "HSE06": 8.1, "DD-PBE0": 8.1, "HISS": 7.7, "HSE06, relaxed": 8.1}, {"member": "In:Ga:Zn = 1:3:2, cooled at 10 K/ps", "note": "Over 31 of 32 sites, with a standard error of about 0.38. At 1 of the 32 sites the hop is too fast for the theory in some method, and the mean takes its formula's rate all the same, up to kT/h.", "r²SCAN": 8.4, "HSE06": 8.2, "DD-PBE0": 8.1, "HISS": 7.8, "HSE06, relaxed": 8.3}], "agreement": {"margin": 0.54, "all methods": {"on_each_member's_sign": {"agree": 3, "disagree": 0}, "on_each_pair's_order": {"agree": 2, "disagree": 0, "too_close_to_tell": 1}}, "HSE06 against r²SCAN": {"on_each_member's_sign": {"agree": 3, "disagree": 0}, "on_each_pair's_order": {"agree": 2, "disagree": 0, "too_close_to_tell": 1}, "mean_difference": -0.133, "mean_absolute_difference_as_percent_of_the_mean_size": 1.5, "mean_absolute_difference_in_changes_between_members_as_percent_of_their_mean_size": 22.2}, "DD-PBE0 against r²SCAN": {"on_each_member's_sign": {"agree": 3, "disagree": 0}, "on_each_pair's_order": {"agree": 2, "disagree": 0, "too_close_to_tell": 1}, "mean_difference": -0.167, "mean_absolute_difference_as_percent_of_the_mean_size": 1.9, "mean_absolute_difference_in_changes_between_members_as_percent_of_their_mean_size": 33.3}, "HISS against r²SCAN": {"on_each_member's_sign": {"agree": 3, "disagree": 0}, "on_each_pair's_order": {"agree": 2, "disagree": 0, "too_close_to_tell": 1}, "mean_difference": -0.467, "mean_absolute_difference_as_percent_of_the_mean_size": 5.4, "mean_absolute_difference_in_changes_between_members_as_percent_of_their_mean_size": 44.4}, "HSE06, relaxed against r²SCAN": {"on_each_member's_sign": {"agree": 3, "disagree": 0}, "on_each_pair's_order": {"agree": 2, "disagree": 0, "too_close_to_tell": 1}, "mean_difference": -0.1, "mean_absolute_difference_as_percent_of_the_mean_size": 1.2, "mean_absolute_difference_in_changes_between_members_as_percent_of_their_mean_size": 22.2}}}, {"quantity": "the mean over sites of the barrier of the lowest hop found at charge 0 (the vacancy moves), in eV", "methods_and_checks": ["Plane-wave PAW DFT, in periodic amorphous cells of about 72 metal atoms that a learned potential quenched and r²SCAN relaxed. r²SCAN found the structures, and the hybrids are single points there. DD-PBE0 has 1/ε∞ of exact exchange, and HISS is a double range-separated hybrid. \"HSE06, relaxed\" is no single point, but has each structure converged again in HSE06. At each charge DFT relaxed starting structures about the site, and for a full shell that stayed there a learned potential proposed more. The lowest form at the site was taken, which needn't be the lowest in the cell. Where hops were searched, it then settled, step by step, into any lower minimum that it reaches with its electrons kept, either over less than 0.2 eV or, if that minimum is no hop away, by a way no higher than its lowest hop. Values are for the settled form unless they say otherwise. A vacancy lies at that O site of the perfect film which is left over when all O are matched to those by the least movement, so it can move while trapped electrons stay on some of the same metals. An ionised one often settles at another site, and its main level then includes that move. Annealing, which wasn't done, would let an ionised one find lower sites and the glass close up further about it, and so raise its levels. A hop moves an O or H by over 1.5 Å to another site, or changes what an H is bonded to. It keeps any trapped electrons at every minimum and saddle on its way, and in r²SCAN has a barrier back of at least 0.15 eV. Its barrier is r²SCAN's highest saddle over the start, with no zero-point energy or correction for images. Where it has several, those within 0.1 eV of that one were tested too, and some lower ones, as where its prefactor is large. Its rate adds the waiting time over any of them that lengthens the wait by a quarter or more in some method. An untested one may still be the slowest. A rate is along that one way, and counts no time in any minimum but the start. A hop's end may fall further. A single hop may be undone, so these aren't the activation energies of diffusion. A hop is a site's lowest of its sort in r²SCAN, even where the defect would sooner ionise. A site has no value where none of that sort was converged, and may have none where its search suggests a lower one, so those that have one needn't be typical. Nor has it one in a method in which the hop is shallow, with a filled level at its start or a counted saddle over the conduction edge or within 0.3 eV of it. Two sites of a cell that give the same values, as where they lead to one form, count once. The methods share their sites, so they can agree on a difference that is only the sites' scatter, and the margin is only about one standard error of a difference. Against the RPA at the same structures, 36 barriers of defects with H were on average 12% lower in r²SCAN, and 7 to 8% in HSE06 and DD-PBE0, while HISS's scattered by 12%. For 24 of bare vacancies, the root mean square difference was 5% in HSE06 and DD-PBE0, 10% in r²SCAN and 14% in HISS. Converged again in cells eight times as large, in r²SCAN at the lower cutoff, 61 barriers moved by 0.10 eV (root mean square; 12% of their mean), and most where the defect rearranges the film widely. Nine more had saddles whose filled level lay over r²SCAN's conduction edge or within 0.3 eV of it, and at least four of those ionised. Even with their electrons kept at the defect, the nine fell by 25% on average (17% in HSE06 at those structures), and two by over 75%. We found no measured barrier or rate that is known to be this defect's, so these values are unchecked. Models of films' anneals and transistors' drift that were built on like calculations have missed their tests against measurements."], "members": [{"member": "In:Ga:Zn = 1:0:2, cooled at 10 K/ps", "note": "Over 11 of 28 sites, with a standard error of about 0.19. In r²SCAN the defect would probably ionise first at 10 of them, and the hop is shallow at 9 of them, where a larger cell would probably lower its barrier.", "DD-PBE0": 1.87, "HISS": 2.13}, {"member": "In:Ga:Zn = 1:1:2, cooled at 30 K/ps", "note": "Over 26 of 32 sites, with a standard error of about 0.12. In r²SCAN the defect would probably ionise first at 23 of them, and the hop is shallow at 19 of them, where a larger cell would probably lower its barrier.", "DD-PBE0": 1.88}, {"member": "In:Ga:Zn = 1:3:2, cooled at 10 K/ps", "note": "Over 21 of 32 sites, with a standard error of about 0.10. In r²SCAN the defect would probably ionise first at 10 of them, and the hop is shallow at 6 of them, where a larger cell would probably lower its barrier.", "DD-PBE0": 1.49, "HISS": 1.64, "HSE06, relaxed": 1.4}], "agreement": {"margin": 0.28, "all methods": {"on_each_member's_sign": {"agree": 2, "disagree": 0}, "on_each_pair's_order": {"agree": 1, "disagree": 0}}, "HISS against DD-PBE0": {"on_each_member's_sign": {"agree": 2, "disagree": 0}, "on_each_pair's_order": {"agree": 1, "disagree": 0}, "mean_difference": 0.205, "mean_absolute_difference_as_percent_of_the_mean_size": 12.2, "mean_absolute_difference_in_changes_between_members_as_percent_of_their_mean_size": 28.9}}}, {"quantity": "the mean over sites of log10 of the rate per second of the lowest hop found at charge 0 (the vacancy moves), at 400 °C", "methods_and_checks": ["Plane-wave PAW DFT, in periodic amorphous cells of about 72 metal atoms that a learned potential quenched and r²SCAN relaxed. r²SCAN found the structures, and the hybrids are single points there. DD-PBE0 has 1/ε∞ of exact exchange, and HISS is a double range-separated hybrid. \"HSE06, relaxed\" is no single point, but has each structure converged again in HSE06. At each charge DFT relaxed starting structures about the site, and for a full shell that stayed there a learned potential proposed more. The lowest form at the site was taken, which needn't be the lowest in the cell. Where hops were searched, it then settled, step by step, into any lower minimum that it reaches with its electrons kept, either over less than 0.2 eV or, if that minimum is no hop away, by a way no higher than its lowest hop. Values are for the settled form unless they say otherwise. A vacancy lies at that O site of the perfect film which is left over when all O are matched to those by the least movement, so it can move while trapped electrons stay on some of the same metals. An ionised one often settles at another site, and its main level then includes that move. Annealing, which wasn't done, would let an ionised one find lower sites and the glass close up further about it, and so raise its levels. A hop moves an O or H by over 1.5 Å to another site, or changes what an H is bonded to. It keeps any trapped electrons at every minimum and saddle on its way, and in r²SCAN has a barrier back of at least 0.15 eV. Its barrier is r²SCAN's highest saddle over the start, with no zero-point energy or correction for images. Where it has several, those within 0.1 eV of that one were tested too, and some lower ones, as where its prefactor is large. Its rate adds the waiting time over any of them that lengthens the wait by a quarter or more in some method. An untested one may still be the slowest. A rate is along that one way, and counts no time in any minimum but the start. A hop's end may fall further. A single hop may be undone, so these aren't the activation energies of diffusion. A hop is a site's lowest of its sort in r²SCAN, even where the defect would sooner ionise. A site has no value where none of that sort was converged, and may have none where its search suggests a lower one, so those that have one needn't be typical. Nor has it one in a method in which the hop is shallow, with a filled level at its start or a counted saddle over the conduction edge or within 0.3 eV of it. Rates are from harmonic transition-state theory with quantum modes and no thermal expansion, times Skodje and Truhlar's tunnelling factor for a parabolic barrier. A prefactor is one saddle's rate divided by exp(−barrier/kT), so it includes the zero-point energy, which the barrier leaves out. Every method's rate has r²SCAN's prefactor, in which any other mode within 15 cm⁻¹ of zero counts as 15. Two sites of a cell that give the same values, as where they lead to one form, count once. The methods share their sites, so they can agree on a difference that is only the sites' scatter, and the margin is only about one standard error of a difference. Against the RPA at the same structures, 36 barriers of defects with H were on average 12% lower in r²SCAN, and 7 to 8% in HSE06 and DD-PBE0, while HISS's scattered by 12%. For 24 of bare vacancies, the root mean square difference was 5% in HSE06 and DD-PBE0, 10% in r²SCAN and 14% in HISS. Converged again in cells eight times as large, in r²SCAN at the lower cutoff, 61 barriers moved by 0.10 eV (root mean square; 12% of their mean), and most where the defect rearranges the film widely. Nine more had saddles whose filled level lay over r²SCAN's conduction edge or within 0.3 eV of it, and at least four of those ionised. Even with their electrons kept at the defect, the nine fell by 25% on average (17% in HSE06 at those structures), and two by over 75%. We found no measured barrier or rate that is known to be this defect's, so these values are unchecked. Models of films' anneals and transistors' drift that were built on like calculations have missed their tests against measurements."], "members": [{"member": "In:Ga:Zn = 1:0:2, cooled at 10 K/ps", "note": "Over 10 of 28 sites, with a standard error of about 1.20. In r²SCAN the defect would probably ionise first at 10 of them, and the hop is shallow at 9 of them, where a larger cell would probably lower its barrier.", "DD-PBE0": -0.6, "HISS": -2.8}, {"member": "In:Ga:Zn = 1:1:2, cooled at 30 K/ps", "note": "Over 25 of 32 sites, with a standard error of about 0.84. In r²SCAN the defect would probably ionise first at 22 of them, and the hop is shallow at 19 of them, where a larger cell would probably lower its barrier.", "DD-PBE0": -0.2}, {"member": "In:Ga:Zn = 1:3:2, cooled at 10 K/ps", "note": "Over 21 of 32 sites, with a standard error of about 0.66. In r²SCAN the defect would probably ionise first at 10 of them, and the hop is shallow at 6 of them, where a larger cell would probably lower its barrier.", "DD-PBE0": 2.6, "HISS": 1.5, "HSE06, relaxed": 3.3}], "agreement": {"margin": 1.7, "all methods": {"on_each_member's_sign": {"agree": 0, "disagree": 0, "too_close_to_tell": 2}, "on_each_pair's_order": {"agree": 1, "disagree": 0}}, "HISS against DD-PBE0": {"on_each_member's_sign": {"agree": 0, "disagree": 0, "too_close_to_tell": 2}, "on_each_pair's_order": {"agree": 1, "disagree": 0}, "mean_difference": -1.65, "mean_absolute_difference_as_percent_of_the_mean_size": null, "mean_absolute_difference_in_changes_between_members_as_percent_of_their_mean_size": 34.4}}}]}